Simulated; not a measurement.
{"formula": "CaFeO2Br", "space_group": "C2/m", "property": "relaxed structure and formation energy", "method": {"name": "r²SCAN+U (U = 2.5 eV on Fe)", "program": "dft", "known_error": "On oxides and halides with a U in our tests, it missed measured formation enthalpies by 0.03 eV per atom and volumes by 1% on average. Its competing phases and elements may have used any of our builds. Put on one zero, their energies agreed within 0.13 meV per atom in nine of ten, but about one magnetic run in fifty ended in another state."}, "notes": ["A learned potential took the relaxation's first steps, and DFT finished it. No distortion of lower symmetry was looked for, except any that an order of spins or orbitals brings, so the crystal may be unstable against one.", "The hull is built from a list of measured and predicted phases of these elements, in the same method. Most of those were relaxed by a learned potential and then loosely by DFT, which in a few left the potential's cell as it was.", "The energies of the metals with a U, and of O₂, F₂ and Cl₂, each have a shift that is fitted to measured formation enthalpies.", "A label such as O1 counts that element's sites, in the structure's order.", "Our list of phases has no other structure of this formula, so none was compared.", "Its gap is called direct or indirect in the zone of the magnetic cell, which is twice as large as the crystal's primitive cell and folds its bands.", "In our tests on oxides, the gap in r²SCAN with a U missed measured ones by 0.5 eV on average, and was about as often too wide as too narrow.", "r²SCAN+U can choose the wrong magnetic order, or give one to a crystal that really has none."], "values": {"formation_energy_eV_per_atom": -2.238, "energy_above_hull_meV_per_atom": 0, "band_gap_eV": 2.7, "gap_is_direct": false, "least_direct_gap_eV": 2.73, "density_g_per_cm3": 4.0, "volume_Å3_per_atom": 17.26, "magnetic_order": "antiferromagnetic", "kind_of_order_is_decided_in_this_method": true, "net_moment_μB_per_formula_unit": 0.0, "dimensions_of_bonding": 3, "is_polar": false, "nearest_neighbours_Å": {"Fe–O": 1.9, "Ca–O": 2.29, "Ca–Br": 3.02}, "neighbours": {"Ca": "3 O (2 at 2.29 and 1 at 2.38 Å) and 4 Br (2 at 3.02, 1 at 3.03 and 1 at 3.07 Å)", "Fe": "5 O (1 at 1.90, 1 at 1.98 and 3 at 2.01 Å) [distorted FeO₅ square pyramid]", "O1": "3 Fe (1 at 1.98 and 2 at 2.01 Å) and 1 Ca at 2.38 Å", "O2": "2 Fe at 1.90 and 2.01 Å (91° apart) and 2 Ca at 2.29 Å", "Br": "4 Ca (2 at 3.02, 1 at 3.03 and 1 at 3.07 Å)"}, "shortest_distances_of_other_pairs_Å": {"Fe–Fe": 2.8, "Ca–Fe": 3.26, "Ca–Ca": 3.85}, "lowest_mixture_of_other_formulas": [{"formula": "CaFe2O4", "space_group": "Pnma", "share_of_atoms": 0.7, "formation_energy_eV_per_atom": -2.192, "structure_is_from": "the Materials Project"}, {"formula": "CaBr2", "space_group": "R-3m", "share_of_atoms": 0.3, "formation_energy_eV_per_atom": -2.313, "structure_is_from": "Alexandria"}], "energy_above_that_mixture_meV_per_atom": -10}, "structure": {"cell": {"a": 10.21, "b": 3.845, "c": 9.024, "beta": 102.97}, "sites": [["Ca", "4i", 0.1057, 0, 0.2796], ["Fe", "4i", 0.3632, 0, 1.0021], ["O", "4i", 0.1824, 0, 0.049], ["O", "4i", 0.4755, 0, 0.8448], ["Br", "4i", 0.1622, 0, 0.6284]], "relaxed_in": "r²SCAN+U (U = 2.5 eV on Fe)", "before_relaxation": {"source": "a calculated one, made by putting other elements into a structure from the Materials Project or the Crystallography Open Database and relaxing it with the learned potential PET-OMat", "space_group": "C2/m", "cell": {"a": 10.311, "b": 3.887, "c": 9.176, "beta": 103.1}, "sites": [["Ca", "4i", 0.1049, 0, 0.2798], ["Fe", "4i", 0.3618, 0, 1], ["O", "4i", 0.1856, 0, 0.0548], ["O", "4i", 0.4767, 0, 0.8462], ["Br", "4i", 0.1629, 0, 0.6241]]}}, "notes_on_the_results": {"notes": ["Through its 3 O and 4 Br, Ca shares edges with 5 Ca and 2 Fe, and corners with 4 Ca and 3 Fe. Through its 5 O, Fe shares edges with 2 Ca and 3 Fe, and corners with 3 Ca and 2 Fe (Fe–O–Fe 147°).", "The formation energy is relative to fcc Ca, Fe's fitted energy, O₂'s fitted energy and solid Br₂.", "The CaBr₂ in the mixture lies 8 meV per atom below a measured form, which is in space group Pnnm (COD 4031227).", "The relaxed crystal is itself among the listed phases, one from OQMD.", "Occupations of the d shells' natural orbitals, out of 1 for each spin, with U = 2.5 eV on Fe: Fe, majority 1.00, 0.99 × 4 and minority 0.28, 0.22, 0.15, 0.13, 0.08."]}, "run_times": {"relaxation_and_ground_state": ["r²SCAN+U single point, 18 runs: from 6 s (10 atoms, 36 k-points, light settings) to 18 s (20 atoms, 24 k-points, spin-polarised, light settings) on 4 vCPUs (Intel Xeon), summing to 3.8 min.", "r²SCAN+U single point, 5 runs (spin-polarised): from 6 s (20 atoms, 24 k-points, light settings) to 12 s (20 atoms, 140 k-points) on 16 vCPUs, summing to 42 s.", "r²SCAN+U relaxation, 2 runs (spin-polarised, 6 steps): 9 s (20 atoms, 36 k-points) and 10 s (10 atoms, 60 k-points) on 16 vCPUs.", "r²SCAN+U single point with band energies, 2 runs (20 atoms, 140 k-points, spin-polarised): 25 s (bands at 115 k-points) and 32 s (bands at 14 k-points) on 16 vCPUs.", "Together these used 47 vCPU-minutes."]}}